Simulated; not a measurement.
{"formula": "Ba12MgAu6", "space_group": "Im-3", "property": "electric field gradients and quadrupole couplings", "method": {"name": "r²SCAN", "program": "dft", "known_error": "These runs use the DFT code's usual PAW data, as the ground state did."}, "notes": ["The gradients are for atoms at rest. Vzz is the tensor's principal value of largest size. A coupling is the size of eQVzz/h, for the isotope's tabulated quadrupole moment Q (Stone, IAEA, INDC(NDS)-0833, 2021).", "Spin–orbit coupling is left out, which can move the gradients at and beside Au. In our tests it moved some heavy elements' by next to nothing, and Bi's in Bi₂Se₃ by over half.", "The remaining notes are on the crystal's structure and ground state.", "r²SCAN can give a metal moments that are too large, or that the real one lacks, and can choose the wrong order."], "caution": "Some of these results are doubtful; see the notes after them.", "structure": {"cell": {"a": 11.809}, "sites": [["Ba", "24g", 0, 0.1777, 0.3117], ["Mg", "2a", 0, 0, 0], ["Au", "12e", 0.1248, 0, 0.5]], "relaxed_in": "r²SCAN", "starting_structure": "a calculated one from the Alexandria database"}, "values": {"sites": {"Ba": {"Vzz_1e21_V_per_m2": -3.37, "asymmetry": 0.74, "isotope": "137Ba", "quadrupole_coupling_size_MHz": 19.2, "highest_NQR_line_MHz": 10.5}, "Mg": {"Vzz_1e21_V_per_m2": 0.17, "asymmetry": 0.17, "isotope": "25Mg", "quadrupole_coupling_size_MHz": 0.841, "highest_NQR_line_MHz": 0.251}, "Au": {"Vzz_1e21_V_per_m2": 21.3, "asymmetry": 0.65, "Vzz_axis": "along ⟨100⟩", "isotope": "197Au", "quadrupole_coupling_size_MHz": 282, "highest_NQR_line_MHz": 151}}}, "ground_state": {"method": "r²SCAN", "program": "dft", "energy_above_hull_meV_per_atom": 26, "magnetic_order": "ferromagnetic"}, "notes_on_the_results": {"notes": ["By Löwdin's projections in the DFT code, Au's d orbitals hold 9.70 electrons, and dxy + dx²−y² − (dxz + dyz)/2 − dz² is +0.01, with z along the axis of Vzz. These counts move charge from anions to cations, so they compare only between sites with like neighbours, and to about 0.03 electron. A positive imbalance makes Vzz more positive, but uneven p orbitals, which aren't counted, often outweigh it.", "The gradient at Au is less sure than the known error says. Those of linear gold(I) were 11 to 38% too small, and those of square-planar gold(III) up to 1.9 mm/s off, most of all where the measured one is near zero.", "At Ba and Mg, a coarser mesh of k-points may change the gradient by up to a quarter, or by 0.04 × 10²¹ V/m² where it is small.", "The gradients are those of the magnetic state, whose order, uneven filling of the orbitals or slight distortion can give a site a gradient or an asymmetry that the structure's symmetry forbids. Where it makes a site's atoms differ, the largest is given. Vzz runs from +19.9 to +21.3 at Au, from −3.37 to +3.25 at Ba and from −0.09 to +0.17 at Mg. An NQR line leaves out the hyperfine field of that order, which would split it.", "The remaining notes are on the crystal's structure and ground state.", "In its magnetic order, a distortion shifts atoms by up to 0.06 Å, which is averaged out in the structure that is given."]}, "run_times": {"this_property": ["r²SCAN single point with electric field gradients (38 atoms, 60 k-points, spin-polarised): 10 min on 16 vCPUs (Intel Xeon).", "r²SCAN single point with electric field gradients on a coarser k-mesh as a check (38 atoms, 32 k-points, spin-polarised): 15 min on 16 vCPUs (Intel Xeon).", "r²SCAN single point, with its SCF unconverged (38 atoms, 128 k-points, spin-polarised): 98 min on 16 vCPUs (Intel Xeon).", "r²SCAN single point (38 atoms, 128 k-points, spin-polarised): 3.4 h on 32 vCPUs (Intel Xeon).", "Together these used 141 vCPU-hours."]}}